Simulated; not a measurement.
{"formula": "AgCuAl2O4", "space_group": "P-6m2", "property": "orbital make-up of the electronic states", "method": {"name": "r²SCAN, with Löwdin's projections of the states", "program": "our DFT code", "known_error": "In our tests on 61 crystals, our DFT code and VASP agreed within 0.05 eV on a centre and 1 point on a share nine times in ten, but another choice of orbitals often changes a share by 10 to 60% of itself, and typically moves a centre by 0.1 eV, or by 0.3 for an early metal's d and 0.7 for a metal's p."}, "notes": ["Our DFT code projects the states on free atoms' orbitals, made orthogonal by Löwdin's method, and our own script averages over energy, so counts and shares are approximate.", "A shell's centre is the mean energy of the middle 80% of its filled states, over all its element's atoms, and its marks are the means around their 10% and 90% points. Its count includes its share of the bonds, so a formally empty shell has one too.", "What a shell has below the lowest energy that is counted, as in the 2s bands of N, O and F, is left out, so its count can be short.", "Energies are from the valence-band top, and states are counted down to −12 eV. A shell may have gaps between its marks, so its centre is a mean and needn't be a level. Weight in a distant band can pull a mark far out, and the centre too.", "The shares of the highest filled and the lowest empty state are means over any states that are degenerate with them. Those within 0.3 eV can differ, since a flatter band nearby can outweigh that state.", "The remaining notes are on the crystal's structure and ground state.", "r²SCAN binds monovalent Cu in oxides too weakly against divalent Cu and the metal, by about 0.1 eV for each Cu atom in our test against measurement. So it makes Cu₂O unstable against CuO and Cu, though the real one is stable.", "r²SCAN puts Cu's and Ag's filled d levels too high, so such a compound's gap is typically 0.8 to 1.5 eV too narrow, and can close."], "caution": "Some of these results are doubtful; see the notes after them.", "values": {"filled_shells": {"Ag 4d": {"electrons_per_atom": 9.7, "centre_eV": -4.51, "lower_mark_eV": -6.2, "upper_mark_eV": -2.6}, "Cu 3d": {"electrons_per_atom": 9.6, "centre_eV": -1.66, "lower_mark_eV": -3.6, "upper_mark_eV": -0.8}, "Al 3p": {"electrons_per_atom": 0.7, "centre_eV": -5.88, "lower_mark_eV": -7.5, "upper_mark_eV": -3.4}, "O 2p": {"electrons_per_atom": 5.2, "centre_eV": -4.98, "lower_mark_eV": -7.6, "upper_mark_eV": -2.7}}, "shares_within_0.3_eV_of_the_valence_band_top_percent": {"Cu 3d": 75, "O 2p": 15, "the rest": 10}, "shares_within_0.3_eV_of_the_conduction_band_bottom_percent": {"O 2p": 25, "Ag 4d": 18, "Cu 3d": 4, "Al 3p": 1, "the rest": 52}, "shares_of_the_highest_filled_state_percent": {"Cu 3d": 74, "O 2p": 18, "the rest": 8}, "shares_of_the_lowest_empty_state_percent": {"O 2p": 19, "Ag 4d": 18, "Cu 3d": 7, "the rest": 56}}, "structure": {"cell": {"a": 2.864, "c": 11.775}, "sites": [["Ag", "1a", 0, 0, 0], ["Cu", "1d", "1/3", "2/3", 0.5], ["Al", "2i", "2/3", "1/3", 0.2606], ["O", "2g", 0, 0, 0.1794], ["O", "2h", "1/3", "2/3", 0.3421]], "relaxed_in": "r²SCAN", "starting_structure": "a calculated one from the Open Quantum Materials Database"}, "ground_state": {"method": "r²SCAN", "program": "our DFT code", "energy_above_hull_meV_per_atom": 27, "magnetic_order": "none"}, "notes_on_the_results": {"notes": ["The rest of the states lies in shells that aren't named, such as most elements' outer s, or in no orbital, as between the atoms. At the conduction-band bottom it is so large that the named shells are a poor description. Most metals' empty p shells aren't projected on, so their neighbours' counts and shares take in part of that weight."]}, "run_times": {"this_property": ["Our DFT code, r²SCAN single point with density of states (8 atoms, 300 k-points, 2,420-point k-mesh for the density of states): 21 s on 4 vCPUs (AMD EPYC)."]}}